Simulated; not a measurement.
{"formula": "NiMn(PO4)2", "space_group": "P2_1/m", "property": "band gap", "method": {"name": "HSE06, without phonons or spin–orbit coupling", "program": "dft", "known_error": "In our tests on 44 magnetic insulators of 3d metals, HSE06 missed the measured gap, mostly an edge of absorption, by 0.7 eV on average, and was usually too wide."}, "notes": ["HSE06's band edges were sought on its k-mesh, at points where the ground state's bands lie at or near their edges, and where its own levels pointed to a narrower gap. So a place that symmetry doesn't fix is usually taken from those bands, and is only rough.", "Coordinates of k are in the reciprocal axes of the conventional cell.", "The remaining notes are on the crystal's structure and ground state.", "r²SCAN+U can choose the wrong magnetic order, or give one to a crystal that really has none."], "values": {"band_gap_eV": 2.05, "gap_type": "indirect, but nearly direct", "valence_top_at": "near k = (0.47, 0.18, 0.02)", "conduction_bottom_at": "zone-boundary point k = (0, 0.5, 0)", "least_direct_gap_eV": 2.07, "least_direct_gap_at": "zone-boundary point k = (0, 0.5, 0.5)", "sizes_of_the_largest_moments_within_atomic_spheres_μB": {"Mn": 2.71, "Ni": 1.7}}, "structure": {"cell": {"a": 4.678, "b": 5.632, "c": 9.691, "beta": 90.4}, "sites": [["Ni", "2e", 0.0553, 0.25, 0.234], ["Mn", "2e", 0.4525, 0.25, 0.7243], ["P", "2e", 0.5981, 0.25, 0.4163], ["P", "2e", 0.8827, 0.25, 0.9061], ["O", "2e", 0.2013, 0.25, 0.8738], ["O", "2e", 0.2806, 0.25, 0.4031], ["O", "2e", 0.6882, 0.25, 0.5697], ["O", "2e", 0.8382, 0.25, 0.0581], ["O", "4f", 0.2826, 0.5441, 0.1712], ["O", "4f", 0.2543, 0.535, 0.6596]], "relaxed_in": "r²SCAN+U (U = 2.4 eV on Ni and 1.7 eV on Mn)", "starting_structure": "a calculated one from the Materials Project"}, "ground_state": {"method": "r²SCAN+U", "program": "dft", "energy_above_hull_meV_per_atom": 48, "band_gap_eV": 1.05, "magnetic_order": "antiferromagnetic"}, "run_times": {"this_property": ["HSE06 single point with band energies (24 atoms, 30 k-points, bands at 7 k-points, spin-polarised): 2.5 min on 16 vCPUs (Intel Xeon)."]}}